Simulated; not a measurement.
{"formula": "C15H21BrO", "space_group": "P2_1", "property": "spin–orbit splittings at the band edges", "method": {"name": "r²SCAN with spin–orbit coupling", "program": "dft", "known_error": "In our tests on 11 semiconductors with no atom heavier than tellurium, r²SCAN's split-off energies were typically 5% under the measured ones (in Carrier and Wei, arXiv:cond-mat/0403409), while its gaps are usually too narrow, and its spin splittings have had only one test against measurement (Sakano et al., arXiv:1205.3005)."}, "notes": ["The bands, and so the gap, were made self-consistent with spin–orbit coupling, with no atom moved.", "Coordinates of k are in the reciprocal axes of the conventional cell.", "The remaining notes are on the crystal's structure and ground state.", "In a crystal of molecules, the gap in r²SCAN+rVV10 was typically 35 to 45% narrower than by G₀W₀ in our tests."], "structure": {"cell": {"a": 7.034, "b": 12.124, "c": 7.399, "beta": 91.98}, "sites": [["C", "2a", 0.0086, 0, 0.3136], ["C", "2a", 0.0331, 0.5436, 0.5021], ["C", "2a", 0.0518, 0.6722, 0.5204], ["C", "2a", 0.0908, 0.9956, 0.6481], ["C", "2a", 0.1142, 0.5527, 0.833], ["C", "2a", 0.2568, 0.5398, 0.4832], ["C", "2a", 0.2634, 0.6559, 0.571], ["C", "2a", 0.3027, 0.5908, 0.7561], ["C", "2a", 0.3221, 0.7244, 0.019], ["C", "2a", 0.3753, 0.4922, 0.6423], ["C", "2a", 0.4071, 0.2042, 0.1933], ["C", "2a", 0.4145, 0.7382, 0.5177], ["C", "2a", 0.4352, 0.6438, 0.9043], ["C", "2a", 0.4772, 0.2925, 0.3231], ["C", "2a", 0.4788, 0.0521, 0.9767], ["H", "2a", 0.0407, 0.2148, 0.3861], ["H", "2a", 0.0595, 0.0333, 0.7777], ["H", "2a", 0.0361, 0.7105, 0.3869], ["H", "2a", 0.033, 0.6222, 0.8852], ["H", "2a", 0.0692, 0.9065, 0.6588], ["H", "2a", 0.1354, 0.494, 0.9436], ["H", "2a", 0.2411, 0.0092, 0.6226], ["H", "2a", 0.2302, 0.6796, 0.1095], ["H", "2a", 0.2312, 0.7793, 0.9371], ["H", "2a", 0.2979, 0.5268, 0.3439], ["H", "2a", 0.3456, 0.4092, 0.6925], ["H", "2a", 0.3183, 0.1445, 0.2622], ["H", "2a", 0.3498, 0.8017, 0.4307], ["H", "2a", 0.3567, 0.3384, 0.3736], ["H", "2a", 0.3768, 0.0025, 0.0499], ["H", "2a", 0.4175, 0.7753, 0.1031], ["H", "2a", 0.405, 0.0875, 0.8584], ["H", "2a", 0.4107, 0.4969, 0.0699], ["H", "2a", 0.4333, 0.8514, 0.7466], ["H", "2a", 0.473, 0.9976, 0.3841], ["H", "2a", 0.4811, 0.1951, 0.5639], ["O", "2a", 0.1295, 0.931, 0.284], ["Br", "2a", 0.2181, 0.2722, 0.0168]], "relaxed_in": "r²SCAN+rVV10", "starting_structure": "a measured one from the Crystallography Open Database"}, "values": {"r²SCAN_gap_without_the_coupling_eV": 4.19, "r²SCAN_gap_with_the_coupling_eV": 4.19, "valence_top_at": "zone-boundary point k = (0, 0, 0.5)", "conduction_bottom_at": "zone-boundary point k = (0.5, 0, −0.5)", "valence_spin_splitting_meV": 0, "valence_spin_splitting_coefficient_α_eV_Å": "under 0.05", "conduction_spin_splitting_meV": 0, "conduction_spin_splitting_coefficient_α_eV_Å": "under 0.05"}, "ground_state": {"method": "r²SCAN+rVV10", "program": "dft", "energy_above_hull_meV_per_atom": 145, "magnetic_order": "none"}, "notes_on_the_results": {"notes": ["Without the coupling, neither edge is a threefold level that lies clear of the other bands, so no split-off energy is given.", "Spins at the valence edge: the band's two branches lie within 1 meV of each other. Near the zone-boundary point k = (0, 0, 0.5) they have no splitting that is linear in k, or one with a coefficient under 0.05 eV Å. The fit gives about 0.014, which is too small to be resolved here.", "Spins at the conduction edge: the band's two branches lie within 1 meV of each other. Near the zone-boundary point k = (0.5, 0, −0.5) they have no splitting that is linear in k, or one with a coefficient under 0.05 eV Å. The fit gives about 0.008, which is too small to be resolved here.", "The remaining notes are on the crystal's structure and ground state.", "Its volume ends 7% smaller than in the measured structure from which it began. The calculation leaves out thermal and zero-point expansion."]}, "run_times": {"this_property": ["r²SCAN single point, 2 runs (76 atoms): 11 s (18 k-points) and 45 s (72 k-points) on 16 vCPUs.", "r²SCAN single point with band energies, 3 runs (76 atoms, 18 k-points): from 16 s (bands at 31 k-points) to 50 s (bands at 69 k-points) on 16 vCPUs, summing to 1.7 min.", "r²SCAN+SOC single point with band energies (76 atoms, 18 k-points, with a search for the band edges over many further k-points): 1.8 min on 16 vCPUs (AMD EPYC).", "Together these used 70 vCPU-minutes."]}}